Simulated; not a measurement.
{"formula": "La5Ga2", "space_group": "C2/c", "property": "magnetic ground state among collinear orders", "method": {"name": "r²SCAN", "program": "dft", "known_error": "On metals with no moment on V to Ni or in an f shell in our tests, it told rightly whether a magnet has a net moment or is an antiferromagnet in 4 of 7, gave moments to 7 of 18 that have no magnetic order, and made weak magnets' moments several times too large. Its competing phases and elements may have used any of our builds. Put on one zero, their energies agreed within 0.13 meV per atom in nine of ten, but about one magnetic run in fifty ended in another state."}, "notes": ["The moments are spins alone, and a site's is that within a sphere whose radius is about 0.4 of its atom's shortest bond.", "A label such as La1 counts that element's sites, in the structure's order.", "The polarisation is averaged over about 0.1 eV."], "caution": "Some of these results are doubtful; see the notes after them.", "values": {"magnetic_order": "ferromagnetic", "kind_of_order_is_decided_in_this_method": false, "net_moment_μB_per_formula_unit": 1.28, "magnetisation_T": 0.064, "site_moments_μB": {"La1": 0.08, "La2": [0.13, 0.1], "La3": [0.15, 0.06], "Ga": -0.05}, "spin_polarisation_at_fermi_level_percent": 22, "list_of_orders": [{"order": "parallel spins", "energy_meV_per_magnetic_atom": -2.4}, {"order": "no moments", "energy_meV_per_magnetic_atom": 13.3}]}, "structure": {"cell": {"a": 16.864, "b": 6.596, "c": 8.441, "beta": 98.1}, "sites": [["La", "4e", 0, 0.1129, 0.25], ["La", "8f", 0.0916, 0.371, 0.9267], ["La", "8f", 0.221, 0.1018, 0.3194], ["Ga", "8f", 0.1051, 0.1884, 0.586]], "relaxed_in": "r²SCAN", "starting_structure": "a calculated one from the Alexandria database"}, "ground_state": {"method": "r²SCAN", "program": "dft", "energy_above_hull_meV_per_atom": 44}, "notes_on_the_results": {"notes": ["A second start reached a lower form with another magnetic state, so the kind of order isn't decided.", "By their coarse meshes of k-points, the list's energies can be several meV off.", "Started from a learned potential's guess instead, DFT relaxes the crystal into another form, with space group C2/c and 30.44 Å³ per atom, which is 5 meV per atom lower, and which the energy above the hull doesn't count. That form has no moments.", "The magnetic order is undecided, since a rougher run with opposed spins, which are slight within the atomic spheres, ended near or below parallel spins and wasn't followed up. The values are for the lowest of the other states. DFT often gives a metal weak moments that the real one lacks, so this one's may not be real.", "No state is clearly lower than this one, of those found from eight collinear starts. The list's distances and energies, per magnetic atom, are from rougher runs with fewer k-points, on the structure relaxed from parallel spins. With the two compared states relaxed and with the full k-points, the best other state lies 13.7 meV per magnetic atom higher. The list leaves out further states, from +4.9 up. One rougher run, whose opposed spins are slight within the atomic spheres, ended 1.1 meV per magnetic atom above parallel spins, and isn't counted among the other states. So parallel spins may lead by less or not at all. The atoms that count as magnetic here are 4/5 of the La.", "In its magnetic order, a distortion strains the crystal by up to 0.2% and shifts atoms by up to 0.02 Å, which is averaged out in the structure that is given."]}}